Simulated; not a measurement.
{"formula": "CrS6F2", "space_group": "C2/m", "property": "effective masses", "method": {"name": "r²SCAN+rVV10 without spin–orbit coupling or phonons, as the bare bands' conductivity masses, averaged over each edge's carriers at 300 K", "program": "The DFT code and BoltzTraP2 26.3.1", "known_error": "We have no test on magnets, whose masses depend strongly on the functional."}, "notes": ["A carrier's mass is the harmonic mean over directions.", "The distance to the next band is the least at one k-point, among the states within 0.1 eV of the edge.", "The moments are held in their order, which a real crystal may have lost at 300 K. Another order, even of nearly the same energy, can halve or double a heavy mass.", "Values are capped at 50 mₑ. A heavier mass is only rough, and the interpolation's noise can make it far too light.", "The remaining notes are on the crystal's structure and ground state.", "Without a U, the gap in r²SCAN+rVV10 of a compound with moments on an open d shell can be several times too narrow.", "r²SCAN+rVV10 can choose the wrong magnetic order, or give one to a crystal that really has none."], "caution": "Some of these results are doubtful; see the notes after them.", "structure": {"cell": {"a": 9.183, "b": 10.55, "c": 3.444, "beta": 87.29}, "sites": [["Cr", "2a", 0, 0, 0], ["S", "4i", 0.2965, 0, 0.8929], ["S", "8j", 0.1022, 0.3439, 0.8658], ["F", "4h", 0, 0.1114, 0.5]], "relaxed_in": "r²SCAN+rVV10", "starting_structure": "a calculated one from the Alexandria database"}, "values": {"electron_mass_mₑ": 1.8, "electron_masses_by_direction_mₑ": {"along b": 1.2, "at 20° from a": 1.9, "at 20° from the normal to the ab plane": 3.3}, "electron_mass_within_layers_mₑ": 2.4, "electron_density_of_states_mass_mₑ": 3.3, "effective_density_of_conduction_states_at_300_K_per_cm3": 1.5e+20, "distance_to_the_next_conduction_band_of_its_spin_eV": 0.16, "hole_mass_mₑ": 1.9, "hole_masses_by_direction_mₑ": {"along a": 0.73, "along b": 5.7, "normal to the ab plane": "over 50"}, "hole_mass_within_layers_mₑ": 1.4, "hole_density_of_states_mass_mₑ": 4.4, "effective_density_of_valence_states_at_300_K_per_cm3": 2.3e+20, "distance_to_the_next_valence_band_of_its_spin_eV": 0.55}, "ground_state": {"method": "r²SCAN+rVV10", "program": "dft", "energy_above_hull_meV_per_atom": 314, "magnetic_order": "antiferromagnetic"}, "notes_on_the_results": {"notes": ["Holes: 0.73 mₑ along a, 5.73 along b and 76 normal to the ab plane, with a harmonic mean of 1.93. Within the layers the mass runs from 0.73 mₑ along a to 76 normal to the ab plane, with a harmonic mean of 1.45. Their density-of-states mass, with all bands and valleys, is 4.41 mₑ. At the edge's own wavevector, the next band of its spin lies 0.65 eV lower. Among the states within 0.1 eV of the edge, that vertical distance falls to about 0.55 eV.", "The gap of these bands, 0.87 eV, is well under HSE06's, 2.13, but HSE06 can overstate the gaps of such compounds, so either may be the nearer.", "The magnetic cell is twice as large as the crystal's primitive cell. That folds the bands, so the next band can be the same one, brought from another wavevector."]}, "run_times": {"this_property": ["r²SCAN+rVV10 single point with band energies, 6 runs (18 atoms, 120 k-points, spin-polarised): from 10 s (bands at 2 k-points) to 57 s (bands at 246 k-points) on 16 vCPUs (AMD EPYC), summing to 3.7 min.", "BoltzTraP2, band interpolation and Boltzmann transport (18 atoms, 10 bands, 540 irreducible k-points): 7 s on 4 vCPUs (AMD EPYC).", "Together these used 59 vCPU-minutes."]}}